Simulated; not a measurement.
{"series": "Guests put into the same voids of amorphous Ti₄₂C₁₇N₄₁, in which only the guest changes", "guest": "Na", "host": "amorphous Ti₄₂C₁₇N₄₁", "what": "One extra Na atom, put in turn into each cell's roomiest void and the roomiest that lies 4.5 Å or more from that, and the lowest way that was found out of the place in which it comes to rest. That can be the site of a host atom, which it has pushed away. These are single hops, often uphill or with neighbours moving too, and not a path across the film.", "method": "Plane-wave PAW DFT in our DFT code, in neutral cells at the host's own lattice, with a Gaussian smearing of 0.1 eV and no vibrational terms. r²SCAN relaxed the atoms to about 0.025 eV/Å, and ran climbing-image elastic bands to 0.06, at the one k-point (¼, ¼, ¼) and without the program's default test that a top has only one unstable direction. Its energies are single points with a search for lower electronic states, on a shifted 2×2×2 mesh, with a smooth cutoff centred on 510 eV, and are extrapolated to no smearing. PBEsol and RPBE have the same structures, scaled to the host's volume in that functional, with no relaxation or search of their own, so a very low barrier can come out negative. They start from r²SCAN's state, or for a foreign guest from V to Ni afresh, with a moment on it.", "search": "The learned potential PET-MAD-S 1.6 let the guest fall, up to six times, to any lower state that it found within 2 Å or behind a barrier under 0.3 eV. It then pulled it in up to 16 directions until it rested in a well 2 Å or more away, and relaxed up to six of those paths. r²SCAN ran up to four of the lowest. From r²SCAN's start, another learned potential then made bands to up to 32 points around the guest, and r²SCAN ran up to three of the lowest. Where r²SCAN met a lower start, both searches proposed again from there, for up to six rounds in all. r²SCAN's lowest band from the last start that moves the guest 1.8 Å or more is given, with any that ends in a well preferred.", "definitions": "The solution energy is the cell's with the guest, less the host's and that of an atom of the guest's element. Where the host relaxed to a lower state once the guest was taken out, that state is the reference (host_settled_by_eV). The barrier is the path's top over its start, and the top over the element is the sum of those two. Any settling of the glass along the path counts in its top and end. An element's reference is its crystal, relaxed in each functional: body-centred cubic Na. A rate is (kT/h) exp(−barrier/kT), with that prefactor assumed, for a guest that is already at the start. It ignores the hop back, and so is no rate of diffusion. Neighbours lie within 0.45 Å of the sum of the two covalent radii. Charges and volumes are Bader's, and are null where the program warned of unstable basins at or beside the guest, and for Be, whose charges proved erratic. Moments are Hirshfeld's, and in a host that is otherwise no magnet a small one on the cell alone may be an artefact. atoms_near lists those within 3.6 Å of the guest, by their x, y and z from it in Å. band is at the one k-point, and gives each image's distance of the guest from its start in Å, and its energy in eV. Of the other bands, an unfinished one was usually stopped as too high, so its top is no saddle, and one to no well ends under 0.05 eV below its top. band's_warnings are the program's own codes. estimated_change_at_a_relaxed_volume_eV comes from the pressures and the bulk modulus, and isn't included in any value.", "lab_check": "This missed its check. It rests on three loose measurements of Cu's activation energy, with a mark of 25% on average. The last probably includes the energy of solution, and our mean top over the element is 58% under it. We found no value that we could use for amorphous Ta–N, Ta–Si–N, Ti–Si–N, W–N or a carbide. In 32 scored cases in metallic glasses the same barrier was on average 53% off, and too low in all. So these single hops' barriers and rates shouldn't be taken for those of long-range diffusion. No solution energy was checked.", "known_errors": "Sites differ, so in nitrides and carbides a case's mean solution energy has a standard error of about 0.24 eV (34% of its typical size), and its mean barrier one of 0.23 eV (18%). In other hosts those are 0.16 eV (26%) and 0.18 eV (16%). A missed path leaves a barrier too high, and a missed site leaves a solution energy too high and usually its barrier too low. A settling of the glass that no run exposed counts as binding, and leaves a solution energy too low. The later rounds of the search lowered the first round's top by over 0.1 eV in 161 of 791 voids. In 5% of hops the motion across the top is chiefly the host's, so the barrier of the guest's own step may differ. In 15 cases, a search twice as hard from another seed moved 90 solution energies by a mean of 0.24 eV (31% of their mean size): 22 down and 14 up by over 0.1 eV, and at worst by 2.0. It moved 88 barriers by a mean of 0.29 eV (22% of their mean size): 22 down and 24 up by over 0.1 eV, and at worst by 2.5. It moved those 15 cases' mean barriers by a mean of 0.16 eV (12% of their mean size). Going from the one k-point to the mesh moved 1309 barriers of voids and vacancies by a mean of 0.05 eV (5% of their mean size), and a 3×3×3 mesh then moved 16 voids' barriers by a mean of 0.02 eV (1% of their mean size). VASP's r²SCAN, on the same structures, differed from 23 barriers by a mean of 0.005 eV (0.5% of their mean size). The test of a top's order left 13 voids' barriers unchanged, 12 of them in metallic glasses. Three more, in trial cells of nitrides, gave no comparison, as the repeat found a lower start. No larger cell was tried.", "the_host": {"cells": "3 periodic cells with no surface, chosen from four or five for a low energy and no strong Bragg peak, though so small a cell can be partly ordered or demixed. Learned potentials quenched them from the melt (NEP89, under 1 GPa, at about 100 K/ps; PET-MAD-S 1.6 at about 800 K/ps), with springs to keep hot anions from pairing. The learned PET-MAD-S 1.6 annealed each briefly and kept whichever of 380 or more local disturbances, swaps of unlike atoms among them, lowered it, and r²SCAN relaxed it to about zero stress. Such a glass can still settle further, and a deposited film can be more porous, less pure or crystalline.", "atoms_in_a_cell": {"C": 20, "N": 50, "Ti": 50}, "in_r²SCAN_without_spin": {"density_g_cm3": 4.28, "one_cell's_rough_bulk_modulus_GPa": 150, "states_at_the_Fermi_level_per_eV_and_atom": 0.25, "mean_Bader_charges_e": {"C": -0.75, "N": -1.59, "Ti": 1.89}}}, "over_the_voids": {"solution_energy_eV": {"count": 6, "mean": {"r²SCAN": -0.23, "PBEsol": -0.25, "RPBE": 0.17}, "r²SCAN's_range": [-0.7, 0.53], "r²SCAN's_standard_error": 0.21, "methods'_agreement_beyond_0.05_eV": {"on_each_member's_sign": {"agree": 4, "disagree": 0, "too_close_to_tell": 2}, "on_each_pair's_order": {"agree": 11, "disagree": 3, "too_close_to_tell": 1}}}, "barrier_eV": {"count": 6, "mean": {"r²SCAN": 1.0, "PBEsol": 0.93, "RPBE": 0.86}, "r²SCAN's_range": [0.25, 2.36], "r²SCAN's_standard_error": 0.31, "methods'_agreement_beyond_0.05_eV": {"on_each_member's_sign": {"agree": 6, "disagree": 0}, "on_each_pair's_order": {"agree": 15, "disagree": 0}}}, "top_over_the_element_eV": {"count": 6, "mean": {"r²SCAN": 0.76, "PBEsol": 0.68, "RPBE": 1.02}, "r²SCAN's_range": [-0.42, 2.89], "r²SCAN's_standard_error": 0.48, "methods'_agreement_beyond_0.05_eV": {"on_each_member's_sign": {"agree": 4, "disagree": 1, "too_close_to_tell": 1}, "on_each_pair's_order": {"agree": 14, "disagree": 0, "too_close_to_tell": 1}}}}, "voids": [{"cell": 1, "solution_energy_eV": {"r²SCAN": -0.67, "PBEsol": -0.63, "RPBE": -0.24}, "barrier_eV": {"r²SCAN": 0.25, "PBEsol": 0.09, "RPBE": 0.27}, "top_over_the_element_eV": {"r²SCAN": -0.42, "PBEsol": -0.55, "RPBE": 0.03}, "end_over_start_eV": {"r²SCAN": -0.08, "PBEsol": -0.2, "RPBE": -0.07}, "log10_of_the_hop's_rate_per_s": {"100 °C": {"r²SCAN": 9.5, "PBEsol": 11.7, "RPBE": 9.3, "spread": 2.4}, "400 °C": {"r²SCAN": 11.3, "PBEsol": 12.5, "RPBE": 11.2, "spread": 1.3}}, "in_r²SCAN": {"start's_distance_from_the_void_Å": 0.1, "at_the_start": {"neighbours": {"C": {"count": 4, "shortest_Å": 2.3, "mean_Å": 2.53}, "N": {"count": 4, "shortest_Å": 2.34, "mean_Å": 2.42}, "Ti": {"count": 7, "shortest_Å": 2.83, "mean_Å": 3.22}}, "charge_e": 0.84, "volume_Å³": 7.4, "moment_μB": 0.0, "atoms_near": "C -0.27 0.90 -2.10; N 0.64 2.06 0.92; N 2.25 -0.82 0.40; N -1.64 -0.23 1.78; C -0.68 2.23 0.72; N 0.10 -2.13 -1.27; C -1.22 1.74 -1.61; C -1.59 2.18 -0.33; Ti -1.26 -2.52 0.16; C -2.59 -0.66 1.16; Ti 2.41 0.78 1.48; Ti 1.25 -0.74 -2.63; N 1.10 0.54 3.07; Ti -0.24 -1.08 3.16; Ti 1.98 -2.64 -0.68; Ti -0.39 1.95 2.75; N -2.60 -1.79 -1.27; C 0.10 0.85 -3.46; N -0.75 -2.80 2.10"}, "host_atoms_displaced_over_1_Å_at_the_start": {}, "rise_in_the_cell's_pressure_on_insertion_GPa": 0.66, "estimated_change_at_a_relaxed_volume_eV": {"solution_energy": -0.01, "barrier": 0.0}, "at_the_top": {"neighbours": {"C": {"count": 4, "shortest_Å": 2.21, "mean_Å": 2.4}, "N": {"count": 2, "shortest_Å": 2.2, "mean_Å": 2.25}, "Ti": {"count": 6, "shortest_Å": 2.71, "mean_Å": 3.18}}, "charge_e": 0.83, "volume_Å³": 7.5, "moment_μB": 0.0, "atoms_near": "N -0.09 1.48 1.62; C -1.24 -0.11 -1.82; N 1.49 -1.42 1.05; C -1.93 0.86 -1.13; C -1.42 1.48 1.26; C -2.23 1.25 0.17; Ti 1.70 0.18 2.10; Ti 0.40 -1.47 -2.29; N 2.12 -0.06 -1.95; N -0.64 -2.79 -0.99; Ti 2.92 -0.89 -0.45; N -2.25 -1.23 2.03; C -0.75 0.10 -3.22; N 1.09 2.58 -1.80; Ti 0.99 -3.30 0.11; C 3.30 0.69 0.79; Ti -1.91 -2.92 0.54; Ti 2.78 2.03 -0.88"}, "moving_most_across_the_top": "the guest", "at_the_end": {"neighbours": {"C": {"count": 4, "shortest_Å": 2.29, "mean_Å": 2.52}, "N": {"count": 3, "shortest_Å": 2.24, "mean_Å": 2.36}, "Ti": {"count": 6, "shortest_Å": 2.86, "mean_Å": 3.01}}, "charge_e": 0.83, "volume_Å³": 7.3, "moment_μB": 0.0}, "jump_Å": 2.11, "neighbours_left_behind": 8, "other_atoms_that_moved_over_1_Å": ["N 1.4"], "band": [[0.0, 0.0], [0.0, 0.06], [0.1, 0.03], [0.2, 0.04], [0.4, 0.01], [1.1, 0.28], [2.1, -0.04]], "band's_warnings": ["neb_end_point"], "other_bands'_tops_eV": ["0.68 (unfinished)", "0.83 (unfinished)", "1.52 (unfinished)", "3.09 (unfinished)"], "moved_with_spin": false, "rise_in_the_cell's_pressure_from_start_to_top_GPa": 0.0}}, {"cell": 1, "solution_energy_eV": {"r²SCAN": -0.01, "PBEsol": 0.04, "RPBE": 0.41}, "barrier_eV": {"r²SCAN": 0.79, "PBEsol": 0.62, "RPBE": 0.59}, "top_over_the_element_eV": {"r²SCAN": 0.78, "PBEsol": 0.67, "RPBE": 0.99}, "end_over_start_eV": {"r²SCAN": 0.32, "PBEsol": 0.17, "RPBE": 0.18}, "log10_of_the_hop's_rate_per_s": {"100 °C": {"r²SCAN": 2.2, "PBEsol": 4.5, "RPBE": 5.0, "spread": 2.8}, "400 °C": {"r²SCAN": 7.2, "PBEsol": 8.5, "RPBE": 8.8, "spread": 1.6}}, "host_settled_by_eV": {"r²SCAN": 0.27}, "in_r²SCAN": {"start's_distance_from_the_void_Å": 0.3, "at_the_start": {"neighbours": {"C": {"count": 2, "shortest_Å": 2.41, "mean_Å": 2.44}, "N": {"count": 3, "shortest_Å": 2.13, "mean_Å": 2.28}, "Ti": {"count": 7, "shortest_Å": 2.76, "mean_Å": 2.89}}, "charge_e": 0.8, "volume_Å³": 6.9, "moment_μB": 0.0, "atoms_near": "N -0.77 -1.83 -0.79; N -0.16 2.19 -0.06; C 1.56 -1.22 1.38; C 1.88 -1.59 0.07; N -2.34 0.05 0.95; Ti 1.37 2.04 1.25; Ti 1.03 -1.78 -1.88; Ti -1.78 -1.78 1.25; Ti -1.75 1.93 1.09; N -0.03 1.38 2.47; Ti 0.95 2.11 -1.68; N 2.48 1.60 -0.38; Ti 0.38 -0.38 2.98; C -1.18 1.22 -2.51; Ti -1.67 -0.90 -2.56; C 2.42 -1.05 2.43"}, "host_atoms_displaced_over_1_Å_at_the_start": {"N": 1}, "rise_in_the_cell's_pressure_on_insertion_GPa": 1.11, "estimated_change_at_a_relaxed_volume_eV": {"solution_energy": -0.04, "barrier": -0.05}, "at_the_top": {"neighbours": {"C": {"count": 1, "shortest_Å": 2.16, "mean_Å": 2.16}, "N": {"count": 5, "shortest_Å": 2.12, "mean_Å": 2.32}, "Ti": {"count": 6, "shortest_Å": 2.46, "mean_Å": 2.9}}, "charge_e": 0.81, "volume_Å³": 6.3, "moment_μB": 0.0, "atoms_near": "N -0.64 -0.72 1.88; N -1.73 -1.04 -0.74; C 0.67 0.32 -2.02; N 1.60 1.27 0.73; Ti 0.17 1.15 2.17; N -1.70 1.69 0.76; Ti 0.16 -1.70 -1.92; N 1.06 -2.44 0.05; N 0.96 1.55 -2.16; Ti -2.73 0.61 -0.94; Ti -2.48 -1.39 1.27; Ti 2.72 1.23 -0.90; Ti 0.13 -2.48 2.04"}, "moving_most_across_the_top": "the guest", "at_the_end": {"neighbours": {"C": {"count": 3, "shortest_Å": 2.19, "mean_Å": 2.5}, "N": {"count": 5, "shortest_Å": 2.15, "mean_Å": 2.44}, "Ti": {"count": 8, "shortest_Å": 2.61, "mean_Å": 3.13}}, "charge_e": 0.82, "volume_Å³": 6.8, "moment_μB": 0.0}, "jump_Å": 3.81, "neighbours_left_behind": 8, "other_atoms_that_moved_over_1_Å": ["Ti 1.6"], "band": [[0.0, 0.0], [0.1, 0.28], [0.0, 0.22], [0.7, 0.55], [1.5, 0.66], [2.1, 0.72], [2.9, 0.54], [3.3, 0.46], [3.1, 0.35], [3.4, 0.45], [3.8, 0.26]], "other_bands'_tops_eV": ["1.18", "1.04 (unfinished)", "1.18 (unfinished)", "1.19 (unfinished)", "2.79 (unfinished)"], "moved_with_spin": false, "rise_in_the_cell's_pressure_from_start_to_top_GPa": 0.64}}, {"cell": 2, "solution_energy_eV": {"r²SCAN": -0.62, "PBEsol": -0.71, "RPBE": -0.17}, "barrier_eV": {"r²SCAN": 1.24, "PBEsol": 1.3, "RPBE": 1.17}, "top_over_the_element_eV": {"r²SCAN": 0.62, "PBEsol": 0.59, "RPBE": 1.01}, "end_over_start_eV": {"r²SCAN": 0.63, "PBEsol": 0.75, "RPBE": 0.59}, "log10_of_the_hop's_rate_per_s": {"100 °C": {"r²SCAN": -3.9, "PBEsol": -4.7, "RPBE": -3.0, "spread": 1.7}, "400 °C": {"r²SCAN": 3.9, "PBEsol": 3.4, "RPBE": 4.4, "spread": 1.0}}, "in_r²SCAN": {"start's_distance_from_the_void_Å": 0.1, "at_the_start": {"neighbours": {"N": {"count": 5, "shortest_Å": 2.36, "mean_Å": 2.44}, "Ti": {"count": 10, "shortest_Å": 2.85, "mean_Å": 3.17}}, "charge_e": 0.83, "volume_Å³": 7.7, "moment_μB": 0.0, "atoms_near": "N -0.52 1.46 1.78; N 1.40 -0.87 -1.69; N -1.81 -1.33 0.99; N 1.78 1.73 -0.35; N -1.18 2.11 -0.76; Ti 0.20 2.80 0.50; N 2.42 -0.10 1.56; Ti -2.69 0.76 -1.11; C -2.91 -0.68 0.45; Ti 3.02 -0.28 -0.29; Ti -0.09 -0.76 -2.96; Ti -1.98 0.17 2.33; Ti 1.14 -2.71 -0.91; N -1.75 -0.12 -2.54; Ti 1.10 0.85 2.78; C 1.71 2.53 -1.47; Ti -0.75 -2.51 2.20; Ti 2.06 -1.97 2.03; N 0.72 -3.29 1.11"}, "host_atoms_displaced_over_1_Å_at_the_start": {}, "rise_in_the_cell's_pressure_on_insertion_GPa": 0.07, "estimated_change_at_a_relaxed_volume_eV": {"solution_energy": 0.0, "barrier": -0.01}, "at_the_top": {"neighbours": {"C": {"count": 1, "shortest_Å": 2.47, "mean_Å": 2.47}, "N": {"count": 3, "shortest_Å": 2.08, "mean_Å": 2.32}, "Ti": {"count": 7, "shortest_Å": 2.62, "mean_Å": 3.13}}, "charge_e": 0.83, "volume_Å³": 8.2, "moment_μB": 0.0, "atoms_near": "N -1.12 -0.19 1.75; N -0.88 1.10 -1.92; C -2.14 0.53 1.10; N 2.21 0.28 -1.14; Ti 0.78 0.47 -2.46; Ti 2.05 -1.58 -0.41; Ti -1.89 1.98 -0.48; N -2.20 -1.60 -1.28; N 1.50 -2.09 1.67; Ti 0.04 -1.35 2.85; N -0.06 -1.32 -3.04; N 0.89 -3.11 -0.87; N -0.41 3.33 -0.18; Ti -1.19 1.36 2.96; N -1.28 -2.77 1.72; N 0.26 2.62 2.37; Ti -1.99 -0.51 -2.94"}, "moving_most_across_the_top": "the guest", "at_the_end": {"neighbours": {"C": {"count": 1, "shortest_Å": 2.55, "mean_Å": 2.55}, "N": {"count": 6, "shortest_Å": 2.19, "mean_Å": 2.52}, "Ti": {"count": 10, "shortest_Å": 2.66, "mean_Å": 3.11}}, "charge_e": 0.82, "volume_Å³": 7.3, "moment_μB": 0.0}, "jump_Å": 2.67, "neighbours_left_behind": 10, "other_atoms_that_moved_over_1_Å": [], "band": [[0.0, 0.0], [0.4, 0.26], [1.0, 0.88], [1.6, 1.23], [2.0, 1.03], [2.4, 0.7], [2.7, 0.61]], "other_bands'_tops_eV": ["1.23", "4.97 (unfinished)"], "moved_with_spin": false, "rise_in_the_cell's_pressure_from_start_to_top_GPa": 0.64}}, {"cell": 2, "solution_energy_eV": {"r²SCAN": -0.7, "PBEsol": -0.65, "RPBE": -0.24}, "barrier_eV": {"r²SCAN": 0.47, "PBEsol": 0.35, "RPBE": 0.46}, "top_over_the_element_eV": {"r²SCAN": -0.23, "PBEsol": -0.3, "RPBE": 0.22}, "end_over_start_eV": {"r²SCAN": 0.16, "PBEsol": 0.0, "RPBE": 0.1}, "log10_of_the_hop's_rate_per_s": {"100 °C": {"r²SCAN": 6.5, "PBEsol": 8.2, "RPBE": 6.7, "spread": 1.7}, "400 °C": {"r²SCAN": 9.6, "PBEsol": 10.5, "RPBE": 9.7, "spread": 0.9}}, "in_r²SCAN": {"start's_distance_from_the_void_Å": 4.0, "at_the_start": {"neighbours": {"C": {"count": 2, "shortest_Å": 2.56, "mean_Å": 2.62}, "N": {"count": 4, "shortest_Å": 2.18, "mean_Å": 2.33}, "Ti": {"count": 9, "shortest_Å": 2.9, "mean_Å": 3.24}}, "charge_e": 0.83, "volume_Å³": 7.3, "moment_μB": 0.0, "atoms_near": "N -1.81 0.33 1.16; N 1.13 1.43 -1.33; N 1.76 -1.43 -0.07; C -1.49 1.59 1.35; N 1.38 1.02 1.96; C -1.55 -0.11 -2.17; Ti -1.86 -1.53 1.61; Ti 2.03 -0.32 -2.06; Ti 1.78 2.28 0.45; C -2.13 1.10 -1.70; N -0.19 -1.49 2.54; Ti 0.96 -2.53 1.34; C -1.66 -1.54 -2.16; Ti -0.31 1.55 -2.73; Ti -3.22 1.18 0.07; Ti 1.24 -0.31 3.26; N -0.97 -3.36 0.57"}, "host_atoms_displaced_over_1_Å_at_the_start": {}, "rise_in_the_cell's_pressure_on_insertion_GPa": 0.94, "estimated_change_at_a_relaxed_volume_eV": {"solution_energy": -0.02, "barrier": 0.02}, "at_the_top": {"neighbours": {"C": {"count": 2, "shortest_Å": 2.31, "mean_Å": 2.48}, "N": {"count": 3, "shortest_Å": 2.21, "mean_Å": 2.28}, "Ti": {"count": 7, "shortest_Å": 2.74, "mean_Å": 3.22}}, "charge_e": 0.83, "volume_Å³": 7.9, "moment_μB": 0.0, "atoms_near": "N -0.89 -0.36 -1.99; N 1.92 0.38 1.09; C -1.91 0.27 -1.27; N -1.01 -1.50 1.54; C -1.67 1.68 -1.17; Ti 2.09 1.52 -0.91; N 2.18 -0.24 -1.83; Ti 1.10 -0.71 2.57; N -2.93 -0.49 -0.69; Ti -1.78 0.30 2.50; Ti -1.98 -2.49 0.03; N -1.48 2.09 1.92; N 1.08 3.15 -0.31; Ti 3.16 -1.08 0.25; N 0.56 1.97 -2.79; N 2.16 -2.33 1.59; N -0.19 0.33 3.58"}, "moving_most_across_the_top": "the guest", "at_the_end": {"neighbours": {"N": {"count": 5, "shortest_Å": 2.23, "mean_Å": 2.5}, "Ti": {"count": 9, "shortest_Å": 2.82, "mean_Å": 3.14}}, "charge_e": 0.83, "volume_Å³": 7.8, "moment_μB": 0.0}, "jump_Å": 3.58, "neighbours_left_behind": 12, "other_atoms_that_moved_over_1_Å": [], "band": [[0.0, 0.0], [0.5, 0.11], [0.9, 0.24], [1.7, 0.4], [2.1, 0.44], [2.6, 0.36], [3.1, 0.23], [3.6, 0.14]], "other_bands'_tops_eV": ["0.44", "3.53 (unfinished)"], "moved_with_spin": false, "rise_in_the_cell's_pressure_from_start_to_top_GPa": -0.41}}, {"cell": 3, "solution_energy_eV": {"r²SCAN": 0.06, "PBEsol": -0.03, "RPBE": 0.38}, "barrier_eV": {"r²SCAN": 0.87, "PBEsol": 0.89, "RPBE": 0.69}, "top_over_the_element_eV": {"r²SCAN": 0.94, "PBEsol": 0.86, "RPBE": 1.07}, "end_over_start_eV": {"r²SCAN": 0.1, "PBEsol": 0.0, "RPBE": 0.0}, "log10_of_the_hop's_rate_per_s": {"100 °C": {"r²SCAN": 1.1, "PBEsol": 0.9, "RPBE": 3.6, "spread": 2.7}, "400 °C": {"r²SCAN": 6.6, "PBEsol": 6.5, "RPBE": 8.0, "spread": 1.5}}, "in_r²SCAN": {"start's_distance_from_the_void_Å": 0.8, "at_the_start": {"neighbours": {"C": {"count": 1, "shortest_Å": 2.36, "mean_Å": 2.36}, "N": {"count": 5, "shortest_Å": 2.33, "mean_Å": 2.52}, "Ti": {"count": 10, "shortest_Å": 2.68, "mean_Å": 3.14}}, "charge_e": 0.82, "volume_Å³": 7.5, "moment_μB": 0.0, "atoms_near": "N 1.52 0.02 -1.76; C 2.26 0.15 -0.67; N -0.91 -1.97 -1.13; N -1.04 -1.55 1.71; N -2.52 0.50 0.62; N -0.32 2.19 -1.45; Ti -1.28 0.52 2.30; N -0.76 2.27 1.49; Ti -2.58 -1.13 -0.52; Ti -2.00 2.20 -0.35; Ti 0.91 -1.89 -2.18; Ti 1.62 2.39 -0.93; Ti 0.40 1.01 -3.10; Ti 3.06 0.64 1.07; Ti 0.66 -1.68 2.82; Ti -0.40 -3.31 0.38; N 2.33 -0.76 2.29; Ti 2.73 -2.12 0.78"}, "host_atoms_displaced_over_1_Å_at_the_start": {}, "rise_in_the_cell's_pressure_on_insertion_GPa": 0.5, "estimated_change_at_a_relaxed_volume_eV": {"solution_energy": 0.0, "barrier": -0.12}, "at_the_top": {"neighbours": {"C": {"count": 1, "shortest_Å": 2.4, "mean_Å": 2.4}, "N": {"count": 3, "shortest_Å": 2.24, "mean_Å": 2.28}, "Ti": {"count": 7, "shortest_Å": 2.76, "mean_Å": 3.03}}, "charge_e": 0.82, "volume_Å³": 8.1, "moment_μB": 0.0, "atoms_near": "N -1.09 1.10 1.62; N 1.08 -1.19 -1.59; N -1.35 0.84 -1.73; C 1.96 -1.28 -0.54; Ti -2.61 0.86 -0.29; Ti 2.35 0.48 -1.59; Ti -1.51 -0.75 2.37; Ti -0.05 -0.13 -2.95; Ti 0.59 1.85 2.28; N -2.79 -0.79 0.78; Ti 2.85 -0.65 1.13; N 1.41 2.76 0.73; N 1.22 1.51 -2.79; N 2.50 0.83 2.30"}, "moving_most_across_the_top": "the guest", "at_the_end": {"neighbours": {"C": {"count": 1, "shortest_Å": 2.76, "mean_Å": 2.76}, "N": {"count": 5, "shortest_Å": 2.23, "mean_Å": 2.37}, "Ti": {"count": 9, "shortest_Å": 2.83, "mean_Å": 3.15}}, "charge_e": 0.83, "volume_Å³": 7.4, "moment_μB": 0.0}, "jump_Å": 3.07, "neighbours_left_behind": 12, "other_atoms_that_moved_over_1_Å": ["Ti 1.7", "N 1.0", "Ti 1.0"], "band": [[0.0, 0.0], [0.1, 0.31], [0.1, 0.39], [0.3, 0.67], [0.6, 0.77], [1.3, 0.88], [1.7, 0.79], [2.5, 0.38], [2.9, 0.19], [3.1, 0.05]], "other_bands'_tops_eV": ["1.06 (to no well)", "1.06 (unfinished)", "3.34 (unfinished)"], "moved_with_spin": false, "rise_in_the_cell's_pressure_from_start_to_top_GPa": 1.74}}, {"cell": 3, "solution_energy_eV": {"r²SCAN": 0.53, "PBEsol": 0.46, "RPBE": 0.84}, "barrier_eV": {"r²SCAN": 2.36, "PBEsol": 2.33, "RPBE": 1.98}, "top_over_the_element_eV": {"r²SCAN": 2.89, "PBEsol": 2.79, "RPBE": 2.82}, "end_over_start_eV": {"r²SCAN": 1.39, "PBEsol": 1.43, "RPBE": 0.95}, "log10_of_the_hop's_rate_per_s": {"100 °C": {"r²SCAN": -18.9, "PBEsol": -18.6, "RPBE": -13.8, "spread": 5.1}, "400 °C": {"r²SCAN": -4.5, "PBEsol": -4.3, "RPBE": -1.7, "spread": 2.8}}, "in_r²SCAN": {"start's_distance_from_the_void_Å": 0.5, "at_the_start": {"neighbours": {"C": {"count": 1, "shortest_Å": 2.57, "mean_Å": 2.57}, "N": {"count": 5, "shortest_Å": 2.17, "mean_Å": 2.39}, "Ti": {"count": 9, "shortest_Å": 2.66, "mean_Å": 3.02}}, "charge_e": 0.81, "volume_Å³": 7.1, "moment_μB": 0.0, "atoms_near": "N -1.66 -1.29 -0.56; N -1.94 0.13 1.28; N 1.36 1.90 -0.42; N 2.37 -0.72 0.08; C -2.28 -1.02 0.60; N 0.21 0.41 -2.55; Ti 2.10 0.45 -1.57; Ti 2.16 0.87 1.43; Ti -1.44 -0.64 -2.41; N 1.08 -0.73 2.60; N 0.54 1.71 2.34; Ti 1.52 -2.19 1.34; Ti -0.84 0.38 2.88; Ti 0.04 2.91 0.82; N 0.80 -2.98 -0.50; Ti -2.61 1.78 0.30; N -1.29 2.90 -0.84; Ti -1.20 -3.07 0.19; Ti 0.08 2.58 -2.17"}, "host_atoms_displaced_over_1_Å_at_the_start": {}, "rise_in_the_cell's_pressure_on_insertion_GPa": 0.96, "estimated_change_at_a_relaxed_volume_eV": {"solution_energy": -0.02, "barrier": -0.19}, "at_the_top": {"neighbours": {"C": {"count": 1, "shortest_Å": 2.57, "mean_Å": 2.57}, "N": {"count": 6, "shortest_Å": 2.05, "mean_Å": 2.4}, "Ti": {"count": 6, "shortest_Å": 2.53, "mean_Å": 2.86}}, "charge_e": 0.81, "volume_Å³": 6.9, "moment_μB": 0.0, "atoms_near": "N 1.12 -1.43 0.95; N -1.94 0.10 0.81; N -0.94 -0.31 -2.06; N -0.11 2.04 -1.24; Ti -1.92 1.13 -1.20; C 1.36 -2.18 -0.10; N 2.18 0.93 1.41; Ti 0.61 0.62 -2.64; Ti 1.82 2.10 -0.16; N 2.32 0.50 -1.47; Ti 2.74 -0.55 0.09; Ti 1.34 -0.55 2.69; C -2.49 0.57 1.91; Ti -1.91 -1.74 1.92; N -1.15 -3.12 0.86"}, "moving_most_across_the_top": "the guest", "at_the_end": {"neighbours": {"C": {"count": 1, "shortest_Å": 2.24, "mean_Å": 2.24}, "N": {"count": 5, "shortest_Å": 2.18, "mean_Å": 2.39}, "Ti": {"count": 9, "shortest_Å": 2.81, "mean_Å": 3.18}}, "charge_e": 0.83, "volume_Å³": 7.4, "moment_μB": 0.0}, "jump_Å": 3.82, "neighbours_left_behind": 12, "other_atoms_that_moved_over_1_Å": ["Ti 1.8"], "band": [[0.0, 0.0], [0.1, 0.24], [0.2, 0.82], [0.4, 1.31], [0.8, 1.59], [1.5, 2.14], [2.2, 2.3], [2.7, 2.16], [3.5, 1.55], [3.8, 1.47], [3.8, 1.35]], "other_bands'_tops_eV": ["2.87 (unfinished)", "2.99 (unfinished)", "3.42 (unfinished)"], "moved_with_spin": false, "rise_in_the_cell's_pressure_from_start_to_top_GPa": 1.95}}], "run_times": ["a search for paths on the learned potential PET-MAD-S 1.6 (121 atoms): 2,114 s on 16 vCPUs (AMD EPYC).", "r²SCAN relaxations and elastic bands in our DFT code, for a guest in a void, 6 runs (121 atoms): 295 to 3,159 s each on 16 vCPUs (AMD EPYC, Intel Xeon, Intel Xeon 6975P-C, Intel Xeon Platinum 8488C).", "searches for saddles and their ends with a learned potential, and not DFT, 6 runs (121 atoms): 28 to 150 s each on one shared H100.", "r²SCAN relaxations and elastic bands in our DFT code, for a guest in a void, 8 runs (121 atoms): 24 to 66 s each on one H100.", "searches for lower electronic states, and single points in r²SCAN, PBEsol and RPBE, in our DFT code, 7 runs (120 to 121 atoms): 29 to 98 s each on one H100.", "a search for paths on the learned potential PET-MAD-S 1.6, 2 runs (121 atoms): 1,058 to 2,673 s each on 4 vCPUs (AMD EPYC, Intel Xeon).", "r²SCAN relaxation of an element's crystal in our DFT code (1 atoms): 8 s on 8 vCPUs (AMD EPYC).", "PBEsol relaxation of an element's crystal in our DFT code (1 atoms): 6 s on 8 vCPUs (AMD EPYC).", "RPBE relaxation of an element's crystal in our DFT code (1 atoms): 7 s on 8 vCPUs (AMD EPYC).", "searches for lower electronic states, and single points in r²SCAN, PBEsol and RPBE, in our DFT code, 3 runs (120 atoms): 31 to 37 s each on one H200."]}